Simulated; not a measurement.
{"formula": "RbCuZrS3", "space_group": "Cmcm", "property": "the gap in a hybrid made for molecules, with unscreened exchange at long range", "method": {"name": "a long-range corrected hybrid, starting from the crystal as relaxed in r²SCAN", "program": "dft", "settings": {"hybrid": "LC-wPBE"}, "run_in": "LC-ωPBE", "as_run": ["The DFT code calculated the crystal as relaxed in r²SCAN, with no atom moved, in LC-ωPBE, which has no exact exchange at short range and 100% at long range, on PBE."], "in_general": "CAM-B3LYP (Yanai et al., 2004) and LC-ωPBE (Vydrov and Scuseria, 2006) lack a crystal's screening. Spin–orbit coupling and zero-point motion are left out. Allowing for those, in our tests CAM-B3LYP's gaps were 1 to 3 eV too wide in semiconductors and main-group oxides, and LC-ωPBE's 4 to 5, reaching 5 and 7 with partly filled d shells. CAM-B3LYP was within about 1 eV in alkali halides and alkaline-earth fluorides. The DFT code gives the levels and the moments. Our own scripts find the band edges, taking levels between the k-mesh's points from a like hybrid of shorter range."}, "notes": ["The DFT code calculated the crystal as relaxed in r²SCAN, with no atom moved, in LC-ωPBE, which has no exact exchange at short range and 100% at long range, on PBE."], "structure": {"cell": {"a": 3.767, "b": 14.742, "c": 9.83}, "sites": [["Rb", "4c", 0, 0.2571, 0.25], ["Cu", "4c", 0, 0.5345, 0.25], ["Zr", "4a", 0, 0, 0], ["S", "4c", 0, 0.9416, 0.25], ["S", "8f", 0, 0.3841, 0.553]], "relaxed_in": "r²SCAN", "starting_structure": "a calculated one from the Alexandria database"}, "values": {"band_gap_by_LC-ωPBE_in_eV": 6.11}, "notes_on_the_results": {"notes": ["Band gap (LC-ωPBE): 6.11 eV, indirect, from Γ to the zone-boundary point k = (0, 1, 0). The least direct gap is 6.13 eV, at Γ. r²SCAN's own gap is 0.85 eV, and direct. Here k is in the reciprocal axes of the conventional cell."]}, "run_times": {"this_calculation": ["LC-ωPBE single point (12 atoms, 81 k-points): 3.9 min on 16 vCPUs (Intel Xeon).", "The DFT code, double-range-separated hybrid single point with band energies (12 atoms, 81 k-points, bands at 5 k-points): 2.5 min on 16 vCPUs (AMD EPYC).", "Together these used 1.7 vCPU-hours."]}}